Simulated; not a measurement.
{"formula": "Li4Ca3Si2N6", "space_group": "C2/m", "property": "band gap under pressure", "method": {"name": "r²SCAN, from cells of slightly less and more volume with the shape and atoms relaxed, at 0 K", "program": "dft", "known_error": "In our tests of r²SCAN on nine mostly stiff crystals without moments, the gap's dE/d ln V was on average 1.0 eV from the measured one and its dE/dP 7 meV per GPa, though a soft crystal's error per GPa can be many times that."}, "notes": ["The remaining notes are on the crystal's structure and ground state.", "The gap in r²SCAN is typically 20 to 30% too narrow, by our tests."], "values": {"gap_slope_with_pressure_meV_per_GPa": 9.8, "gap_slope_with_log_volume_eV": -1.05, "least_direct_gap_slope_with_log_volume_eV": -1.03, "hydrostatic_bulk_modulus_GPa": 106}, "structure": {"cell": {"a": 5.775, "b": 9.679, "c": 5.958, "beta": 90.55}, "sites": [["Li", "8j", 0.1394, 0.3244, 0.8744], ["Ca", "2a", 0, 0, 0], ["Ca", "4h", 0, 0.1855, 0.5], ["Si", "4i", 0.3818, 0, 0.6693], ["N", "4i", 0.3071, 0, 0.3676], ["N", "8j", 0.2146, 0.3506, 0.2093]], "relaxed_in": "r²SCAN", "starting_structure": "a calculated one from the Materials Project"}, "ground_state": {"method": "r²SCAN", "program": "dft", "energy_above_hull_meV_per_atom": 0, "band_gap_eV": 2.77, "magnetic_order": "none"}, "notes_on_the_results": {"notes": ["With 2% less and more volume (steps of 0.02 in ln V), and the shape and atoms relaxed, the pressure changes by +2.22 and −2.04 GPa, which is a bulk modulus of 106 GPa. Each 1% of volume changes a by 0.30%, b by 0.36% and c by 0.34%, and the angles too.", "The r²SCAN gap changes by +21 meV when squeezed and by −21 meV when stretched, so dE/d ln V is −1.05 eV and dE/dP is 9.8 meV per GPa.", "The least direct gap changes by +20 meV when squeezed and by −21 meV when stretched, so its dE/d ln V is −1.03 eV and its dE/dP is 9.7 meV per GPa."]}, "run_times": {"this_property": ["r²SCAN relaxation in a fixed cell, 7 runs (15 atoms, 240 k-points): from 10 s (3 steps) to 20 s (5 steps) on 16 vCPUs (AMD EPYC), summing to 1.7 min.", "r²SCAN single point with band energies (15 atoms, 60 k-points, bands at 70 k-points): 15 s on 4 vCPUs (AMD EPYC).", "r²SCAN single point with band energies, 2 runs (15 atoms, 60 k-points, bands at 77 k-points): 7 s each on 16 vCPUs (AMD EPYC).", "Together these used 31 vCPU-minutes."]}}